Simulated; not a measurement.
{"subject": "Diffusion of one Ir adatom at a B step (with a triangular microfacet) of Co(0001)", "series": ["Adatoms at a B step (with a triangular microfacet) of Co(0001), in which the adatom changes", "Ir adatoms at a B step (with a triangular microfacet) of metals' close-packed faces, in which the substrate's metal changes"], "substrate": "The cell has Co₁₀₈ and one adatom, in 7.55 × 17.90 Å at 90°, and is 24.6 Å high. It was cut from the hcp crystal (a = 2.516 Å in RPBE, and r²SCAN+rVV10's c/a of 1.626), with close-packed rows along x, and its lowest 54 atoms are held. The slab is the vicinal (1 0 -1 8) face, whose straight steps have no kinks and lie only four or five rows apart. In RPBE the slab's moments of over 0.3 μB are all parallel. The clean slab was relaxed in each semilocal method, also from one random shake, which found nothing lower by over 0.02 eV. No other reconstruction was tried, whatever the real face does.", "method": {"RPBE": "Plane-wave PAW in the DFT code, with a cutoff of 420 eV (the middle of a smooth one), 4 × 2 k-points shifted off Γ, Gaussian smearing of 0.15 eV extrapolated to zero, and a dipole correction. Spin is collinear, with a free moment. Each site and saddle is converged to 0.03 eV/Å on DFT's own forces, and each saddle's DFT curvature along its path is negative or nearly zero, unless a doubt says otherwise. Forces had an SCF tolerance of 1e-6 eV an atom, which is looser than the default. Each energy had the default, and the program's search for lower electronic states. In a magnetic slab that search keeps the order of the slab's moments.", "r²SCAN+rVV10": "Converged in the same way at its own lattice constant (-2.1%), with a cutoff of 570 eV. Its points began at RPBE's, and it had no search of its own for other sites or paths.", "search": "The learned potential PET-OMat-S v1.0.0, corrected to this case's 97 RPBE points, proposed the structures. From 16 unlike places it found 7 sites and traced 6 paths between sites. Exchange with the surface's atoms isn't covered. Every energy here is DFT's, but which sites a saddle joins, and the stability of each point in other directions, rest on that corrected potential.", "left_out": "The energies have no zero-point or thermal part, and no spin–orbit coupling. The cell is neutral, and the surface has no defects but those named."}, "known_errors": ["Against 5 measured barriers along steps, r²SCAN+rVV10's median error is 35% (0.27 eV), and against 10 measured Ehrlich–Schwoebel barriers it is 0.15 eV (120% of their mean size), with 0.68 eV the worst. PBEsol's are 39% and 136%, and RPBE's 30% and 98%. Always guessing the median measured value would err by 18% and 0.05 eV (44%), so both miss our marks. It was noticed afterwards that one measured descent probably counts from a trap at the step's brink. Counted so, r²SCAN+rVV10's median error falls to 0.10 eV (85%), which still misses. Real steps have kinks, at which descent can be easier. On flat faces, mostly of metals, r²SCAN+rVV10's barriers have a median error of 26% against 87 measurements, which misses our mark of 20%.", "Against 26 measured adsorption energies of metal atoms, nearly all on metals, r²SCAN+rVV10's median error is 26% (0.53 eV; always guessing the measured median gives 15%), and it binds too strongly in 21. That misses our mark of 10%.", "A harder search from other starts, begun on another potential, was made for 7 random cases of this sort (1 slower one had not ended, and may do worse). It changed none of 27 barriers by over 0.03 eV, and 1 more had a value in only one of the searches. Rearranged structures are only met by chance, and it met one over 0.1 eV below the usual search's lowest in none of those cases.", "In 4 random cases at steps, one more layer with a finer k-mesh and more vacuum changed barriers by a mean of 0.02 eV (4% of their mean size) and at most 0.05 eV, and adsorption energies by a mean of 0.01 eV (1% or less of their mean size) and at most 0.01 eV. It changed one case's Ehrlich–Schwoebel barriers by more, from +0.09 to -0.06 eV by a hop, and from -0.07 to -0.16 by exchange. Wider terraces weren't tried. "], "meanings": "An adsorption energy is from the clean slab and the free atom, and is negative where the atom binds. The terrace's hop runs along the step, between the first and second rows behind the edge's own. A barrier for descending counts from the lowest site at the brink, or from the terrace's if the brink has none. An Ehrlich–Schwoebel barrier is the descent's saddle less that of the terrace's hop. In an exchange the adatom takes the place of an atom of the edge, and pushes it out to the step's foot. Exchange on the terrace and along the foot isn't covered, though on some (100) faces it is the terrace's easier move.", "doubts": ["Some of these results are doubtful; see the notes after them."], "energies_eV": {"barrier for hopping on the terrace": {"RPBE": 0.111, "r²SCAN+rVV10": 0.022}, "barrier for hopping along the step's foot": {"RPBE": 0.53, "r²SCAN+rVV10": 0.466}, "energy at the step's foot, from the terrace": {"RPBE": -0.834, "r²SCAN+rVV10": -1.013}, "adsorption energy at the step's foot": {"RPBE": -5.858, "r²SCAN+rVV10": -6.921}, "adsorption energy in the rearranged structure": {"RPBE": -6.197}}, "not_found": ["RPBE has no barrier for descending by a hop, as the paths that were tried lead down into a rearranged structure."], "sites_and_saddles_in_RPBE": {"terrace site": {"nearest_neighbours_A": "1 Co at 2.35, 2 Co at 2.36", "distance_beyond_the_edge's_row_A": -3.55, "height_over_the_edge's_row_A": 1.92, "most_displaced_atom_of_the_slab": "Co, by 0.13 Å", "adatom's_Bader_charge_e": -0.46, "adatom's_Hirshfeld_moment_muB_along_the_top_layer's": 1.52, "change_in_the_work_function_eV": -0.12, "atoms_around_the_adatom_A": "Ir 0.00 0.00 0.00; Co 0.00 1.89 -1.40; Co 1.33 -0.36 -1.92; Co -1.33 -0.36 -1.92; Co 2.52 1.80 -1.46; Co -2.52 1.80 -1.46; Co 0.00 -2.43 -2.43; Co 0.00 0.85 -3.70"}, "saddle on the terrace": {"energy_over_the_terrace_site_eV": 0.111, "nearest_neighbours_A": "1 Co at 2.32, 1 Co at 2.33, 1 Co at 2.51", "distance_beyond_the_edge's_row_A": -3.07, "height_over_the_edge's_row_A": 1.9, "most_displaced_atom_of_the_slab": "Co, by 0.18 Å", "adatom's_Bader_charge_e": -0.49, "adatom's_Hirshfeld_moment_muB_along_the_top_layer's": 1.52, "change_in_the_work_function_eV": -0.12, "adatom's_rough_share_of_the_motion_along_the_path": 0.78, "atoms_around_the_adatom_A": "Ir 0.00 0.00 0.00; Co -0.94 1.46 -1.54; Co 0.48 -0.88 -2.10; Co 1.63 1.29 -1.41; Co -2.06 -0.77 -1.96; Co 0.40 3.47 -1.16; Co 2.97 -0.78 -2.05; Co -0.84 0.39 -3.80; Co -0.83 -2.92 -2.56; Co -3.40 1.36 -1.57; Co 1.68 0.39 -3.80; Co 0.41 2.52 -3.32"}, "site at the step's foot": {"energy_over_the_terrace_site_eV": -0.834, "nearest_neighbours_A": "2 Co at 2.47, 1 Co at 2.48, 2 Co at 2.49", "distance_beyond_the_edge's_row_A": 2.19, "height_over_the_edge's_row_A": 0.05, "most_displaced_atom_of_the_slab": "Co, by 0.11 Å", "adatom's_Bader_charge_e": -0.56, "adatom's_Hirshfeld_moment_muB_along_the_top_layer's": 1.23, "change_in_the_work_function_eV": 0.02, "atoms_around_the_adatom_A": "Ir 0.00 0.00 0.00; Co -1.29 1.23 -1.71; Co 1.30 1.23 -1.70; Co 0.00 -0.92 -2.30; Co -1.28 -2.08 -0.51; Co 1.29 -2.07 -0.51; Co -2.52 -0.88 -2.20; Co 2.53 -0.88 -2.20; Co 0.00 3.34 -1.29; Co 0.00 0.98 -3.85"}, "saddle along the step's foot": {"energy_over_the_terrace_site_eV": -0.305, "nearest_neighbours_A": "1 Co at 2.31, 1 Co at 2.35, 2 Co at 2.60", "distance_beyond_the_edge's_row_A": 2.05, "height_over_the_edge's_row_A": 0.08, "most_displaced_atom_of_the_slab": "Co, by 0.27 Å", "adatom's_Bader_charge_e": -0.51, "adatom's_Hirshfeld_moment_muB_along_the_top_layer's": 1.22, "change_in_the_work_function_eV": 0.01, "adatom's_rough_share_of_the_motion_along_the_path": 0.85, "atoms_around_the_adatom_A": "Ir 0.00 0.00 0.00; Co 0.00 -2.25 -0.54; Co 0.00 1.47 -1.84; Co -1.23 -0.73 -2.17; Co 1.24 -0.73 -2.17; Co -2.50 -1.91 -0.48; Co 2.50 -1.91 -0.48; Co -2.51 1.37 -1.72; Co 2.51 1.37 -1.72; Co -1.26 3.51 -1.31; Co 1.26 3.51 -1.31; Co 0.00 -2.93 -2.77"}, "rearranged structure": {"energy_over_the_terrace_site_eV": -1.173, "nearest_neighbours_A": "1 Co at 2.50, 1 Co at 2.51, 1 Co at 2.53, 2 Co at 2.54, 1 Co at 2.55, 2 Co at 2.57", "distance_beyond_the_edge's_row_A": 0.07, "height_over_the_edge's_row_A": 0.12, "most_displaced_atom_of_the_slab": "Co, by 2.59 Å, with its neighbours 1 Co at 2.36, 1 Co at 2.38, 1 Co at 2.39, 1 Co at 2.52, 1 Ir at 2.54 Å", "adatom's_Bader_charge_e": -0.69, "adatom's_Hirshfeld_moment_muB_along_the_top_layer's": 0.77, "change_in_the_work_function_eV": 0.0, "atoms_around_the_adatom_A": "Ir 0.00 0.00 0.00; Co -1.26 1.21 -1.79; Co 0.00 -0.97 -2.32; Co -2.53 -0.07 -0.09; Co 1.32 2.15 0.31; Co 1.27 -2.14 -0.54; Co 1.28 1.18 -1.86; Co 2.57 0.00 -0.09; Co -1.26 -2.17 -0.54; Co -2.51 -0.96 -2.30; Co 2.53 -0.96 -2.30; Co -0.01 3.31 -1.31; Co 0.00 0.93 -3.97"}}, "clean_surface": {"work_function_eV": {"RPBE": 4.44, "r²SCAN+rVV10": 4.71}, "largest_Hirshfeld_moment_of_an_atom_muB": {"RPBE": 1.9, "r²SCAN+rVV10": 2.01}}, "free_atom": {"moment_muB": {"RPBE": 3.0, "r²SCAN+rVV10": 3.0}}, "notes_on_the_results": {"doubts": ["The search met a structure in which the atom has gone beneath the surface, or displaced or reacted with its atoms, and which is 0.34 eV lower in RPBE. So any barriers are those of a metastable adatom, and the barrier to that structure, which wasn't calculated, may be lower.", "In RPBE a path between sites leads down into a rearranged structure, on the corrected potential. It wasn't counted as a hop, so the atom may well sink or react before it hops, and no rates are given."]}, "run_times": ["r²SCAN+rVV10 relaxation of a bulk metal in the DFT code (2 atoms): 14 s on 8 vCPUs (AMD EPYC).", "r²SCAN+rVV10 relaxation of a clean slab (108 atoms): 947 s on 16 vCPUs (AMD EPYC).", "RPBE relaxation of a bulk metal in the DFT code (2 atoms): 13 s on 8 vCPUs (AMD EPYC).", "RPBE relaxation of a clean slab, 2 runs (108 atoms): 73 to 461 s each on 16 vCPUs (AMD EPYC).", "search for sites and paths on the learned potential PET-OMat-S v1.0.0 (109 atoms): 381 s on 8 vCPUs (AMD EPYC).", "RPBE single points that steer the search in the DFT code, 7 runs (109 atoms): 205 to 964 s each on 16 vCPUs (AMD EPYC, AMD EPYC 9755, Intel Xeon).", "search for sites and paths on the learned potential PET-OMat-S v1.0.0, corrected to the DFT points so far, 11 runs (109 atoms): 261 to 622 s each on 8 vCPUs (AMD EPYC, Intel Xeon).", "RPBE points that settle a minimum, and its search for lower states, in the DFT code, 8 runs (109 atoms): 607 to 1,588 s each on 16 vCPUs (AMD EPYC, Intel Xeon, Intel Xeon 6975P-C).", "RPBE points that settle a saddle, and its search for lower states, in the DFT code, 7 runs (109 atoms): 593 to 9,882 s each on 16 vCPUs (AMD EPYC, AMD EPYC 9755, Intel Xeon).", "RPBE single point of a clean slab, with the search for lower states, in the DFT code (108 atoms): 435 s on 16 vCPUs (AMD EPYC).", "RPBE states of a free atom in the DFT code (1 atoms): 49 s on 8 vCPUs (AMD EPYC).", "RPBE single points for the adatom's vibrations in the DFT code, 4 runs (109 atoms): 714 to 1,097 s each on 16 vCPUs (Intel Xeon, Intel Xeon 6975P-C).", "r²SCAN+rVV10 single point of a clean slab, with the search for lower states, in the DFT code (108 atoms): 2,042 s on 16 vCPUs (Intel Xeon).", "r²SCAN+rVV10 states of a free atom in the DFT code (1 atoms): 242 s on 8 vCPUs (AMD EPYC).", "r²SCAN+rVV10 points that settle a minimum, and its search for lower states, in the DFT code, 2 runs (109 atoms): 902 to 1,747 s each on 32 vCPUs (AMD EPYC, AMD EPYC 9755).", "r²SCAN+rVV10 points that settle a saddle, and its search for lower states, in the DFT code, 2 runs (109 atoms): 1,892 to 3,841 s each on 32 vCPUs (AMD EPYC 9755, Intel Xeon).", "r²SCAN+rVV10 points that settle a minimum, and its search for lower states, in the DFT code (109 atoms): 73 s on one H100."]}